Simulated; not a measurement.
{"formula": "RuIrTe4", "space_group": "P2_1/c", "property": "relaxed structure and formation energy", "method": {"name": "r²SCAN", "program": "our DFT code", "known_error": "On compounds other than oxides and halides in our tests, it missed measured formation enthalpies by 0.06 eV per atom and volumes by 1.6% on average. Its competing phases and elements may have used any of our builds. Put on one zero, their energies agreed within 0.13 meV per atom in nine of ten, but about one magnetic run in fifty ended in another state."}, "notes": ["A learned potential took the relaxation's first steps, and DFT finished it. No distortion of lower symmetry was looked for, except any that an order of spins or orbitals brings, so the crystal may be unstable against one.", "The values with spin–orbit coupling rest on a further run, with no atom moved. All the others leave it out. In our tests on six compounds, our DFT code and VASP differed by 0.01 eV per atom on average in the coupling's effect on the formation energy.", "The hull is built from a list of measured and predicted phases of these elements, in the same method. Most of those were relaxed by a learned potential and then loosely by DFT, which in a few left the potential's cell as it was.", "In our tests the cohesive energies of 22 transition metals missed by 0.4 eV per atom on average, and a compound carries its elements' errors in proportion.", "The states at the Fermi level are averaged over about 0.1 eV.", "A label such as Te1 counts that element's sites, in the structure's order.", "The formation energy is relative to hcp Ru, fcc Ir and trigonal Te."], "structure": {"cell": {"a": 6.458, "b": 6.465, "c": 6.463, "beta": 90.18}, "sites": [["Ru", "2a", 0, 0, 0], ["Ir", "2d", 0.5, 0, 0.5], ["Te", "4e", 0.1276, 0.1317, 0.3685], ["Te", "4e", 0.3658, 0.63, 0.3699]], "relaxed_in": "r²SCAN", "before_relaxation": {"source": "a calculated one from the Alexandria database", "space_group": "P2_1/c", "cell": {"a": 6.489, "b": 6.494, "c": 6.492, "beta": 90.12}, "sites": [["Ru", "2a", 0, 0, 0], ["Ir", "2d", 0.5, 0, 0.5], ["Te", "4e", 0.1274, 0.132, 0.3681], ["Te", "4e", 0.3655, 0.6301, 0.3702]]}}, "values": {"formation_energy_eV_per_atom": -0.322, "energy_above_hull_meV_per_atom": 50, "cohesive_energy_eV_per_atom": 4.07, "band_gap_eV": 0.0, "states_at_fermi_level_per_eV_per_atom": 0.65, "unenhanced_sommerfeld_coefficient_mJ_per_K2_per_mol_of_atoms": 1.53, "density_g_per_cm3": 9.89, "volume_Å3_per_atom": 22.49, "magnetic_order": "none", "formation_energy_with_spin_orbit_eV_per_atom": -0.304, "band_gap_with_spin_orbit_eV": 0.0, "states_at_fermi_level_with_spin_orbit_per_eV_per_atom": 0.66, "dimensions_of_bonding": 3, "is_polar": false, "nearest_neighbours_Å": {"Ru–Te": 2.65, "Ir–Te": 2.68}, "neighbours": {"Ru": "6 Te (2 at 2.65 and 4 at 2.66 Å) [RuTe₆ octahedron, angles 84 to 96°]", "Ir": "6 Te (4 at 2.68 and 2 at 2.69 Å) [IrTe₆ octahedron, angles 84 to 96°]", "Te1": "2 Ru at 2.66 Å, 1 Ir at 2.69 Å and 1 Te at 2.92 Å", "Te2": "1 Ru at 2.65 Å, 2 Ir at 2.68 Å and 1 Te at 2.94 Å"}, "lowest_mixture_of_other_formulas": [{"formula": "RuTe2", "space_group": "Pnnm", "share_of_atoms": 0.5, "formation_energy_eV_per_atom": -0.398, "structure_is_from": "the Materials Project"}, {"formula": "IrTe2", "space_group": "Pnma", "share_of_atoms": 0.5, "formation_energy_eV_per_atom": -0.346, "structure_is_from": "the Materials Project"}], "energy_above_that_mixture_meV_per_atom": 50}, "notes_on_the_results": {"notes": ["Through its 6 Te, Ru shares corners with 4 Ru (Ru–Te–Ru 119°) and 8 Ir. Through its 6 Te, Ir shares corners with 8 Ru and 4 Ir (Ir–Te–Ir 117°).", "The IrTe₂ in the mixture lies 37 meV per atom below a measured form, which is in space group P-3m1 (COD 9009106).", "Another structure of this formula, one built by analogy with a form of RuOsTe₄, in space group P2/m, lies 9 meV per atom above the crystal.", "No lower state came from starting with parallel or opposed spins."]}, "run_times": {"relaxation_and_ground_state": ["The learned potential PET-MAD, first guess at the structure, which DFT may not use (12 atoms): 14 s on 4 vCPUs (AMD EPYC).", "Our DFT code, r²SCAN single point, 2 runs (12 atoms): 35 s (128 k-points, light settings) and 47 s (36 k-points, spin-polarised) on 4 vCPUs (Intel Xeon).", "Our DFT code, r²SCAN single point, 9 runs: from 15 s (12 atoms, 320 k-points) to 41 s (24 atoms, 64 k-points, spin-polarised, light settings) on 16 vCPUs (Intel Xeon), summing to 4.0 min.", "Our DFT code, r²SCAN relaxation (12 atoms, 128 k-points, 6 steps): 30 s on 16 vCPUs (Intel Xeon).", "Our DFT code, r²SCAN single point with band energies (12 atoms, 180 k-points, bands at 232 k-points): 38 s on 16 vCPUs (Intel Xeon).", "Our DFT code, r²SCAN single point with density of states (12 atoms, 90 k-points, 720-point k-mesh for the density of states): 25 s on 16 vCPUs (Intel Xeon).", "Our DFT code, r²SCAN+SOC single point with density of states (12 atoms, 90 k-points, 720-point k-mesh for the density of states): 75 s on 16 vCPUs (Intel Xeon).", "Together these used 1.9 vCPU-hours."]}}